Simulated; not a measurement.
{"formula": "HfO2", "space_group": "Pbca", "property": "barrier to an ion's migration", "of": {"ion": "O", "charge": -2, "mechanism": "vacancy", "path": "the easiest that leads in all three directions"}, "method": {"name": "r²SCAN in a supercell, on paths from nudged elastic bands in the learned potential PET-MAD", "program": "The DFT code, with UPET 0.3.1 and ASE 3.30 for the paths", "known_error": "For doubly charged ions in crystals without moments we have compared only four barriers with measurements, which plain r²SCAN missed by 0.1 to 0.3 eV, three of them too low."}, "notes": ["The barrier is the least energy, above the lowest form of one isolated vacancy, at which the hops that were found join into one network in three directions. The energy to make the vacancy, its binding to other defects, and zero-point motion are left out.", "The supercell has 96 atoms and repeats every 10.5 Å, with the crystal's lattice held. The vacancy is made by removing O²⁻, against a uniform background charge, so no polaron goes with it.", "The potential's own values and the size corrections come from structures that the learned potential PET-MAD relaxed and DFT didn't. The potential was trained on r²SCAN, and has no notion of charge.", "Each energy has its own size correction, for the strain between the defect and its periodic copies, which the potential finds in a cell of 288 atoms.", "The limiting hop is that of DFT's path, and needn't be the one that sets the potential's own barrier.", "An element's sites are numbered in the order in which the structure lists them.", "Fixed settings of the search for hops, unless a run says otherwise: BFGS relaxes the defect's forms to 0.015 eV/Å or for 150 steps, whichever comes first. A band starts with 5 to 9 images between its ends, and has springs of 1 eV/Å² and the improved tangent. FIRE moves it to 0.3 eV/Å or for 25 steps, and then, with its top image climbing and looser limits for the others, to 0.04 eV/Å or for 80 steps. A band that passes a resting place is split there. A top image that hasn't settled is then moved on its own, by BFGS. A hop is given up if its ends relax to other places, if over 0.12 eV/Å is left on its top image, or if an atom jumps over 2.2 Å between images. In a larger cell BFGS relaxes each form and saddle to 0.01 eV/Å or for 110 steps, with a saddle kept from moving along its band. Any band still running 120 minutes into the search is stopped, and so is any relaxation at 180 minutes.", "Fixed settings of DFT's correction of a hop: it takes up to 10 quasi-Newton steps, which start from the potential's force constants and move no atom over 0.2 Å. They end once the next is predicted to change the energy by under 0.02 eV, or 0.06 after the last that is allowed, and that change is added. A saddle whose first forces reach 0.15 eV/Å (rms) is also tested by a step off it, if any step is left.", "The values leave out spin–orbit coupling.", "The remaining notes are on the crystal's structure and ground state.", "The measured crystal that matches it was made under high pressure, and may be only metastable at normal pressure.", "A real form can lie above another if it is made at high pressure or temperature. DFT can also misrank two forms, as r²SCAN puts rutile above anatase, and hcp Co above bcc.", "The gap in r²SCAN is typically 20 to 30% too narrow, by our tests."], "caution": "Some of these results are doubtful; see the notes after them.", "structure": {"cell": {"a": 5.063, "b": 10.012, "c": 5.23}, "sites": [["Hf", "8c", 0.2453, 0.1155, 0.0351], ["O", "8c", 0.0023, 0.0229, 0.7385], ["O", "8c", 0.1275, 0.7102, 0.3742]], "relaxed_in": "r²SCAN", "starting_structure": "a measured one from the Crystallography Open Database"}, "values": {"barrier_in_all_three_directions_eV": 0.64, "hops_calculated_in_DFT": [{"between": "O2 and O2", "length_Å": 2.73, "direction": "in the bc plane", "saddle_above_the_lowest_form_eV": 0.58}, {"between": "O1 and O1", "length_Å": 2.53, "direction": "along a", "saddle_above_the_lowest_form_eV": 0.64}, {"between": "O2 and O2", "length_Å": 2.85, "direction": "along ⟨201⟩", "saddle_above_the_lowest_form_eV": 0.7}], "energy_above_the_lowest_form_eV": {"O1": 0.0, "O2": 0.08}, "neighbours_of_the_moving_ion": {"at_the_limiting_saddle": "2 Hf at 1.98 Å and 7 O at 2.62 to 3.03 Å", "nearest_other_atom_there": "Hf at 3.09 Å", "nearest_Hf_there_had_they_not_moved": "1.79 Å", "nearest_Hf_when_it_is_on_its_lattice_site": "4 at 2.14 to 2.21 Å"}, "size_correction_in_the_barrier_eV": 0.0, "by_the_learned_potential_alone": {"barrier_in_all_three_directions_eV": 0.67, "energies_along_the_limiting_hop_without_size_correction_eV": [0.0, 0.2, 0.53, 0.7, 0.59, 0.26, 0.01], "limiting_hop_bows_by_Å": 0.1}}, "ground_state": {"method": "r²SCAN", "program": "dft", "energy_above_hull_meV_per_atom": 15, "magnetic_order": "none"}, "notes_on_the_results": {"notes": ["As the potential relaxes it, without DFT, the vacancy is lowest at O1. It is as low at O2.", "The path also needs 2 other kinds of hop, with lower saddles, which this calculation left to the potential.", "On the potential's vacancy and saddle, r²SCAN found forces of 0.07 eV/Å (rms). Relaxing them in r²SCAN moved atoms by up to 0.03 Å. That took 1 step for the vacancy and 1 step for the saddle.", "The easiest path, which crosses the crystal in the bc plane, takes 0.58 eV, by a calculation that rests partly on structures which only the potential relaxed.", "In the supercell the potential has 0.64 eV for the saddle that limits its own easiest path, and on the same structures, with no atom moved, a second potential, PET-OMat, has 0.78 eV.", "The search follows a limited number of forms and hops, and can miss a lower path. Of 16 candidate hops, 9 were followed to a saddle.", "The remaining notes are on the crystal's structure and ground state.", "The crystal lies 15 meV per atom above another structure of this formula, a measured one (COD 1528988) in space group P2_1/c."]}, "run_times": {"this_property": ["The learned potential PET-MAD, relaxations and nudged elastic bands for a vacancy's hops (95 atoms, at least 9 paths, minima and saddles relaxed again with 287 atoms): 7.5 min on 16 vCPUs (AMD EPYC).", "The learned potential PET-MAD, finite-difference Hessian to precondition DFT's steps, 5 runs (95 atoms): 1.7 to 2.1 min each on 4 vCPUs (AMD EPYC), summing to 9.4 min.", "r²SCAN single point, 10 runs (95 atoms, 1 k-point, charged cell): 33 to 45 s each on 4 vCPUs (AMD EPYC), summing to 6.4 min.", "Together these used 3.1 vCPU-hours."]}}